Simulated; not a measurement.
{"formula": "AgPuF6", "space_group": "P-31c", "property": "magnetic ground state among collinear orders", "method": {"name": "r²SCAN", "program": "dft", "known_error": "On compounds of Ce, Yb and the actinides in our tests, it told rightly whether a magnet has a net moment or is an antiferromagnet in 29 of 41, and gave moments to 30 of 43 that have no magnetic order."}, "notes": ["The moments are spins alone, and a site's is that within a sphere whose radius is about 0.4 of its atom's shortest bond.", "The values with spin–orbit coupling rest on a further run, with no atom moved and the spins started along c. All the others leave it out. A small change in an actinide's spin doesn't show that the coupling matters little.", "A partly filled 5f shell has several states in r²SCAN, and a calculation can end in one that is up to 0.1 eV per atom above the lowest, with another gap and another ranking of the magnetic orders.", "The moments on plutonium are the spins alone, without the orbital moment, which opposes the spin and is usually as large or larger. The real moments on plutonium, and their order, may be quite different, or they may vanish.", "r²SCAN puts the filled 5f levels of plutonium too high and the empty ones too low, so the real gap may be much wider than r²SCAN's, as it was by 1.5 to 2 eV in our tests of three dioxides."], "caution": "Some of these results are doubtful; see the notes after them.", "values": {"magnetic_order": "ferromagnetic", "kind_of_order_is_decided_in_this_method": false, "net_moment_μB_per_formula_unit": 3.0, "magnetisation_T": 0.24, "site_moments_μB": {"Ag": -0.1, "Pu": 2.78}, "with_spin_orbit": {"sizes_of_spin_moments_μB": {"Pu": 2.6}, "net_spin_moment_μB_per_formula_unit": 2.84}, "without_it_on_the_same_k_points": {"sizes_of_spin_moments_μB": {"Pu": 2.78}, "net_spin_moment_μB_per_formula_unit": 3.0}, "list_of_orders": [{"order": "parallel spins", "energy_meV_per_magnetic_atom": 0}, {"order": "spins opposed in 1/8 of the Pu–Pu pairs at 5.51 Å", "energy_meV_per_magnetic_atom": 0.2}, {"order": "spins opposed in 1/4 of the Pu–Pu pairs at 5.51 Å", "energy_meV_per_magnetic_atom": 0.2}, {"order": "spins opposed in half of the Pu–Pu pairs at 5.51 Å", "energy_meV_per_magnetic_atom": 0.2}]}, "structure": {"cell": {"a": 5.504, "c": 11.02}, "sites": [["Ag", "2c", "1/3", "2/3", 0.25], ["Pu", "2b", 0, 0, 0], ["F", "12i", 0.0334, 0.3203, 0.1115]], "relaxed_in": "r²SCAN", "starting_structure": "a calculated one from the Alexandria database"}, "ground_state": {"method": "r²SCAN", "program": "dft", "energy_above_hull_meV_per_atom": 57}, "notes_on_the_results": {"notes": ["By their coarse meshes of k-points, the list's energies can be several meV off.", "The lowest orders that were compared lie within 1 meV per magnetic atom of each other, so in this method the crystal would order only below about 10 K, if at all, unless other pairs of spins couple more strongly.", "Another structure of this formula, one built by analogy with a form of AgUF₆, in space group P4_2/mcm, lies 9 meV per atom below the crystal.", "The magnetic order is undecided, since the lowest states are too close to rank with confidence. One of them has opposed spins and no net moment, and the values are for another.", "This is the lowest state found from seven collinear starts. The list's distances and energies, per Pu, are from rougher runs with fewer k-points, on the structure relaxed from parallel spins. With the full k-points, and relaxed only where that promised a gain, the best other state of short period (spins opposed in 1/4 of the pairs at 5.51 Å) lies 0.2 meV per Pu higher. An order that turns over less often, as with two layers up and two down, or unevenly, as with one spin in four, lies closer to parallel spins, at +0.1 meV per Pu with the full k-points, but isn't counted as the best other state. In the rougher runs, an opposed order at +0.2 meV per Pu has a gap in r²SCAN that is 0.08 eV wider than parallel spins'. The list leaves out further states, from +0.5 up."]}}